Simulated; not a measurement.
{"formula": "LaIrGe", "space_group": "P2_13", "property": "relaxed structure and formation energy", "method": {"name": "r²SCAN", "program": "our DFT code", "known_error": "On alloys and other crystals with few anions or none in our tests, it missed measured formation enthalpies by 0.05 eV per atom and volumes by 1.5% on average. Its competing phases and elements may have used any of our builds. Put on one zero, their energies agreed within 0.13 meV per atom in nine of ten, but about one magnetic run in fifty ended in another state."}, "notes": ["A learned potential took the relaxation's first steps, and DFT finished it. No distortion of lower symmetry was looked for, except any that an order of spins or orbitals brings, so the crystal may be unstable against one.", "The values with spin–orbit coupling rest on a further run, with no atom moved. All the others leave it out. In our tests on six compounds, our DFT code and VASP differed by 0.01 eV per atom on average in the coupling's effect on the formation energy.", "The hull is built from a list of measured and predicted phases of these elements, in the same method. Most of those were relaxed by a learned potential and then loosely by DFT, which in a few left the potential's cell as it was.", "In our tests the cohesive energies of 22 transition metals missed by 0.4 eV per atom on average, and a compound carries its elements' errors in proportion.", "The states at the Fermi level are averaged over about 0.1 eV.", "The formation energy is relative to double hcp La, fcc Ir and diamond Ge."], "structure": {"cell": {"a": 6.508}, "sites": [["La", "4a", 0.1154, 0.1154, 0.1154], ["Ir", "4a", 0.8139, 0.8139, 0.8139], ["Ge", "4a", 0.4107, 0.4107, 0.4107]], "relaxed_in": "r²SCAN", "before_relaxation": {"source": "a calculated one from the Alexandria database", "space_group": "P2_13", "cell": {"a": 6.54}, "sites": [["La", "4a", 0.1178, 0.1178, 0.1178], ["Ir", "4a", 0.812, 0.812, 0.812], ["Ge", "4a", 0.4129, 0.4129, 0.4129]]}}, "values": {"formation_energy_eV_per_atom": -0.944, "energy_above_hull_meV_per_atom": 0, "cohesive_energy_eV_per_atom": 5.92, "band_gap_eV": 0.0, "states_at_fermi_level_per_eV_per_atom": 0.28, "unenhanced_sommerfeld_coefficient_mJ_per_K2_per_mol_of_atoms": 0.65, "density_g_per_cm3": 9.73, "volume_Å3_per_atom": 22.97, "magnetic_order": "none", "formation_energy_with_spin_orbit_eV_per_atom": -0.931, "band_gap_with_spin_orbit_eV": 0.0, "states_at_fermi_level_with_spin_orbit_per_eV_per_atom": 0.28, "dimensions_of_bonding": 3, "is_polar": false, "nearest_neighbours_Å": {"Ir–Ge": 2.4, "La–Ir": 3.11}, "neighbours": {"La": "4 Ir (3 at 3.11 and 1 at 3.40 Å), 7 Ge (1 at 3.33, 3 at 3.36 and 3 at 3.68 Å) and 6 La at 3.99 Å [3 more Ir at 3.96 Å]", "Ir": "3 Ge at 2.40 Å and 4 La (3 at 3.11 and 1 at 3.40 Å)", "Ge": "3 Ir at 2.40 Å and 4 La (1 at 3.33 and 3 at 3.36 Å) [3 more La at 3.68 Å]"}, "lowest_mixture_of_other_formulas": [{"formula": "La4Ir4Ge3", "space_group": "C2/c", "share_of_atoms": 0.407, "formation_energy_eV_per_atom": -0.927, "structure_is_by_analogy": true}, {"formula": "La3Ir4Ge4", "space_group": "Immm", "share_of_atoms": 0.407, "formation_energy_eV_per_atom": -0.922, "structure_is_by_analogy": true}, {"formula": "La2IrGe2", "space_group": "C2/m", "share_of_atoms": 0.185, "formation_energy_eV_per_atom": -0.95, "structure_is_from": "Alexandria"}], "energy_above_that_mixture_meV_per_atom": -15}, "measured": ["Measured on GeIrLa (tI12 (LaPtSi), I41md): band gap 0 eV (a metal, no gap)."], "notes_on_the_results": {"notes": ["Another structure of this formula, one from the Materials Project in space group I4_1md, lies 7 meV per atom above the crystal.", "The relaxed crystal is itself among the listed phases, one built by analogy with a form of LaIrSi.", "No lower state came from starting with parallel spins.", "Its electrons could fill whole bands, but these overlap the next by at least 0.77 eV."]}, "run_times": {"relaxation_and_ground_state": ["The learned potential PET-MAD, first guess at the structure, which DFT may not use (12 atoms): 10 s on 4 vCPUs (Intel Xeon).", "Our DFT code, r²SCAN single point, 5 runs (12 atoms): from 16 s (128 k-points, light settings) to 43 s (432 k-points) on 4 vCPUs (Intel Xeon), summing to 2.4 min.", "Our DFT code, r²SCAN relaxation (12 atoms, 128 k-points, 6 steps): 43 s on 4 vCPUs (Intel Xeon).", "Our DFT code, r²SCAN single point with band energies (12 atoms, 250 k-points, bands at 58 k-points): 9 s on 16 vCPUs (AMD EPYC).", "Our DFT code, r²SCAN single point with density of states (12 atoms, 5×5×5 k-mesh, 10×10×10 k-mesh for the density of states): 9 s on 16 vCPUs (AMD EPYC).", "Our DFT code, r²SCAN+SOC single point with density of states (12 atoms, 5×5×5 k-mesh, 10×10×10 k-mesh for the density of states): 71 s on 16 vCPUs (Intel Xeon).", "Together these used 37 vCPU-minutes."]}}